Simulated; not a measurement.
{"formula": "Pt3Ag2", "space_group": "R-3m", "property": "optical response and colour of a metal", "method": {"name": "r²SCAN", "program": "dft", "known_error": "In our tests on 21 metals, its reflectance near 633 nm missed the measured one by 4 percentage points in the median, but by 19 to 28 in copper, TiN and AuAl₂, and in an earlier test by 38 in VN."}, "notes": ["The spectrum is that of independent particles, without local fields or spin–orbit coupling. The free electrons' damping isn't calculated, but taken as 0.1 eV. The transitions between bands are smeared by 0.1 eV, and their lifetimes, which would smooth peaks and dips, are left out.", "A reflectance is a flat surface's at normal incidence, and the colour is that of its mirror reflection in daylight. They and ε are means over polarisations. The film is free-standing and has that mean ε, and the sunlight is AM1.5G. The sphere is far smaller than the wavelength, and a value for a range is a mean over photon energy.", "r²SCAN puts the filled d bands of Ag too high, so any transitions from them begin too low, in a true metal by some tenths of an eV.", "The lowest plasmon is taken as the first energy at which ε₁ rises through zero with an ε₂ under 2, or under 5 if that zero is sharp. The strongest peak of energy loss can lie far higher. Over 8 eV ε₁ often grazes zero, so the plasmon can be many eV wide, and another zero could have counted. Its energy hasn't been tested against measurement."], "structure": {"cell": {"a": 2.774, "c": 35.715}, "sites": [["Pt", "3a", 0, 0, 0], ["Pt", "6c", 0, 0, 0.1998], ["Ag", "6c", 0, 0, 0.4003]], "relaxed_in": "r²SCAN", "starting_structure": "a calculated one from the Alexandria database"}, "values": {"unscreened_plasma_energy_of_free_electrons_eV": 6.85, "least_unscreened_plasma_energy_over_polarisations_eV": 4.67, "polarisation_of_plasmon_and_onset": "across c", "lowest_plasmon_eV": 23.92, "interband_onset_eV": null, "reflectance_percent": {"450 nm": 57, "550 nm": 64, "633 nm": 70, "650 nm": 71}, "permittivity_at_633_nm": {"ε1": -13, "ε2": 15}, "interband_ε2": {"0.5 eV": 65, "0.75 eV": 54, "1 eV": 40, "1.25 eV": 31, "1.5 eV": 24, "2 eV": 14, "3 eV": 11, "5 eV": 5.2}, "plasmonic_quality_−ε1/ε2_at_633_nm": 0.83, "colour_CIELAB": {"L*": 84, "a*": 1, "b*": 7, "C*": 7}, "sunlight_absorbed_by_an_opaque_piece_percent": 28, "daylight_through_a_10_nm_film_percent": 28, "width_of_hyperbolic_range_eV": 0.0, "absorption_of_a_small_sphere_in_water_um2_per_um3": {"400 to 700 nm": 19, "700 to 1350 nm": 3.1}, "mean_interband_ε2_from_800_to_2500_nm": 41}, "ground_state": {"method": "r²SCAN", "program": "dft", "energy_above_hull_meV_per_atom": 22, "magnetic_order": "none"}, "notes_on_the_results": {"notes": ["The free electrons' plasma energy is 6.85 eV (7.7 across c and 4.7 along c). The plasmon is given for light polarised across c, where the crystal conducts best. That polarisation's ε₁ first rises through zero at 5.77 eV, but with an ε₂ of 4.1 that is too damped to count as a plasmon. With such a loss a zero counts only if its width is under a fifth of its energy, and this one's width is 2.73 eV. The lowest zero that is sharp, or has little loss, is the plasmon at 23.92 eV.", "For light polarised across c, the ε₂ of the transitions between bands is already over 1 at 0.3 eV, the lowest energy that is looked at, so no onset is given. A clear window, in which it stays under 1 just above the plasmon, is looked for only where the plasmon lies under 5 eV.", "At 633 nm, depending on the polarisation, it reflects 73% across c and 64% along c, a contrast of 9 points.", "The absorption of a small sphere of it in water has no strong, clear peak between 0.5 and 5 eV, but rises to 89 μm² per μm³ by 5 eV. The sphere's plasmon needs ε₁ near −3.5 and a small ε₂."]}, "run_times": {"this_property": ["r²SCAN single point with independent-particle optics (5 atoms, 1,024 k-points, 90 bands, k·p interpolation between the k-points): 72 s on 4 vCPUs (AMD EPYC)."]}}